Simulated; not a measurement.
{"formula": "Y4Al2O9", "space_group": "P2_1/c", "property": "point defect", "of": {"defect": "Zr on Y's site", "site": ["Y", "4e", 0.0232, 0.0956, 0.3064]}, "method": {"name": "HSE06 supercell at one k-point, with the atoms held where r²SCAN left them after a search in PBEsol, and corrected for its size", "program": "VASP 6.6.1, with our DFT code for the band gap and the permittivities, and pydefect 0.10.1 for the correction", "known_error": "Twenty donors' levels were 0.13 eV from measured ones on average, but the eight deeper than 0.1 eV were 0.3 off and the worst 1.2."}, "notes": ["Where Zr has a partly filled d or f shell, its levels are less sure, since its structures and spins come from semilocal functionals, and a hybrid too can misplace such a shell.", "Each charge's spin was chosen at a k-point that splits degenerate levels, and in PBEsol unless another came close there, so a higher one may be the true one. Only the nearest neighbours are listed, so longer bonds may be left out.", "The remaining notes are on the crystal's structure and ground state.", "The gap in r²SCAN is typically 20 to 30% too narrow, by our tests."], "caution": "Some of these results are doubtful; see the notes after them.", "structure": {"cell": {"a": 7.373, "b": 10.47, "c": 11.136, "beta": 108.53}, "sites": [["Y", "4e", 0.0232, 0.0956, 0.3064], ["Y", "4e", 0.1624, 0.621, 0.5845], ["Y", "4e", 0.3394, 0.1272, 0.9382], ["Y", "4e", 0.476, 0.6098, 0.2146], ["Al", "4e", 0.217, 0.1798, 0.6277], ["Al", "4e", 0.3459, 0.6777, 0.886], ["O", "4e", 0.0738, 0.2349, 0.4807], ["O", "4e", 0.0777, 0.506, 0.3932], ["O", "4e", 0.2115, 0.0171, 0.653], ["O", "4e", 0.2107, 0.7366, 0.2526], ["O", "4e", 0.2309, 0.2387, 0.2687], ["O", "4e", 0.304, 0.5185, 0.8389], ["O", "4e", 0.3628, 0.731, 0.0378], ["O", "4e", 0.4334, 0.2391, 0.6163], ["O", "4e", 0.436, 0.5074, 0.608]], "relaxed_in": "r²SCAN", "starting_structure": "a measured one from the Crystallography Open Database"}, "values": {"host_band_gap_eV": 6.04, "stable_charges": [1, 0, -1], "further_charges_may_be_stable": true, "transition_levels": [{"charges": "+1/0", "above_valence_band_eV": 5.42, "below_conduction_band_eV": 0.62}, {"charges": "0/-1", "above_valence_band_eV": 5.45, "below_conduction_band_eV": 0.59}]}, "ground_state": {"method": "r²SCAN", "program": "our DFT code", "energy_above_hull_meV_per_atom": 20, "magnetic_order": "none"}, "notes_on_the_results": {"notes": ["Charges from +1 to −1 were calculated, in a supercell of 120 atoms whose images lie 11.2 Å apart. There, at one mean-value k-point, away from Γ, VASP relaxed 13 defect structures with PBEsol, and then, with r²SCAN, the best at each charge that the defect held. A relaxation stops, often at its first step in the second functional, once it is predicted to gain under 4 meV more in the first or 8 meV in the second, and that gain is counted. One that runs out of steps may have up to 50 meV left. The size correction (after Kumagai and Oba) uses a static permittivity of 11.9 to 15.7 by axis. Of three sites it is on the one that is lowest at a charge of +1, by 0.22 and 0.22 eV in PBEsol. Its other charges were started only there, and on another site its levels may differ. Of the four sites that Y has, only three were calculated.", "VASP then ran HSE06 on three of the defect's structures and on the perfect cell, with the atoms held. Those are the states that were stable in r²SCAN or might become so, with any other spin that lay lowest in PBEsol but that neither of the two could hold, and the hybrid hasn't tested any other charge. The valence-band top is the perfect cell's highest level, moved by r²SCAN's step from its k-point to the true top, and the gap of 6.0 eV is HSE06's by our DFT code.", "As the Fermi level rises through the gap, the defect's charge goes from +1 to 0, then −1. (+1/0) lies 5.42 eV above the valence-band top and 0.62 eV below the conduction-band bottom. (0/−1) lies 5.45 eV above the valence-band top and 0.59 eV below the conduction-band bottom.", "Counting from the valence-band top, the study from r²SCAN's energies, in the same gap, has (+1/0) at 4.77 eV. That study's energy at a charge of 0 isn't plain r²SCAN's, whose self-interaction tends to spread a carrier. The trapped electron's energy is taken from its orbital, as calculated in the same structure without that carrier. Not all of that study's levels are settled.", "At a charge of +1, it has 6 O at 2.07 to 2.23 Å, where Y had 6 O at 2.21 to 2.36 Å. At a charge of 0, with one unpaired electron and 89% of the atoms' spin on one Zr, it has 6 O at 2.15 to 2.33 Å, where Y had 6 O at 2.21 to 2.36 Å. At a charge of −1, it has 6 O at 2.07 to 2.36 Å, where Y had 6 O at 2.21 to 2.36 Å, and lies 0.4 Å off the site.", "With self-interaction taken out, the study in r²SCAN traps an electron 1.27 eV from the conduction-band bottom, at a charge of 0. Methods can differ by half an eV or more on such a carrier, even on one structure.", "No starting structure put a second electron into the first one's distortion, so a state with two may lie lower than any here, which would deepen its level or add one.", "The charge 0 is stable by only 0.02 eV, which is within this method's error, so it may not be stable at all. In the study in r²SCAN, the last electron at a charge of −1 is bound hardly more deeply, if at all, than one that traps itself in the perfect crystal, which gains perhaps 0.40 eV with its self-interaction avoided. So it may belong or pass to the host, and that charge may not be stable. HSE06 often makes so wide a gap too narrow, by a few tenths of an eV or, in the widest, by over 2 eV, so levels may lie further from one edge or both than is given, and one just inside the true gap may be missed."]}, "run_times": {"this_property": ["Our DFT code, r²SCAN single point (60 atoms, 12 k-points): 19 s on 4 vCPUs (AMD EPYC 9R45).", "Our DFT code, HSE06 single point with band energies (60 atoms, 6 k-points, bands at 1 k-point): 3.1 min on 32 vCPUs (AMD EPYC).", "Our DFT code, r²SCAN single point with band energies (60 atoms, 24 k-points, bands at 4 k-points): 19 s on 16 vCPUs (AMD EPYC).", "Our DFT code, r²SCAN DFPT Γ-point phonons, permittivity and Born charges with their ground state (60 atoms, 12 k-points, further k-points of its own for the field's response): 4.7 min on 16 vCPUs (AMD EPYC).", "pydefect, finite-size charge corrections, 20 runs: 2 to 4 s each on 4 vCPUs, summing to 50 s.", "Its runs, timed or not, include those on the perfect crystal, and the semilocal search for the defect's structures."]}}